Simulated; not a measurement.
{"formula": "Ti3BrCl7", "space_group": "P1", "property": "magnetic ground state among collinear orders", "method": {"name": "r²SCAN+U+rVV10 (U = 1.4 eV on Ti)", "program": "dft", "known_error": "On oxides and halides with a U in our tests, it told rightly whether a magnet has a net moment or is an antiferromagnet in 158 of 184, missed measured ordered moments by 0.3 μB on average, and gave an order to 10 of 11 that really have none. Its competing phases and elements may have used any of our builds. Put on one zero, their energies agreed within 0.13 meV per atom in nine of ten, but about one magnetic run in fifty ended in another state."}, "notes": ["The moments are spins alone, and a site's is that within a sphere whose radius is about 0.4 of its atom's shortest bond.", "A label such as Ti3 counts that element's sites, in the structure's order.", "In our tests on five chlorides and bromides, the gap in r²SCAN with a U was up to 1.5 eV too narrow.", "With a U, an order of the d orbitals can distort a crystal far more than it really does."], "caution": "Some of these results are doubtful; see the notes after them.", "values": {"magnetic_order": "antiferromagnetic", "net_moment_μB_per_formula_unit": 0.0, "site_moments_μB": {"Ti3": [0.96, -0.96], "Ti1": [1.29, -1.29], "Ti2": [0.83, -0.83]}, "list_of_orders_from_another_structure_or_filling": [{"order": "the ground state's order (spins opposed in 2/3 of the Ti–Ti pairs at 3.51 Å, 2/3 at 3.63 Å and all at 5.97 Å)", "energy_meV_per_magnetic_atom": -24}, {"order": "spins opposed in 2/3 of the Ti–Ti pairs at 3.51 Å, none at 3.63 Å and all at 5.97 Å", "energy_meV_per_magnetic_atom": -22}, {"order": "spins opposed in 2/3 of the Ti–Ti pairs at 3.51 Å, 2/3 at 3.63 Å and none at 5.97 Å", "energy_meV_per_magnetic_atom": -20}, {"order": "spins opposed in none of the Ti–Ti pairs at 3.51 Å, 2/3 at 3.63 Å and none at 5.97 Å", "energy_meV_per_magnetic_atom": -18.8}, {"order": "parallel spins", "energy_meV_per_magnetic_atom": 0}]}, "structure": {"cell": {"a": 5.943, "b": 7.085, "c": 7.153, "alpha": 60.85, "beta": 89.98, "gamma": 89.83}, "sites": [["Ti", "1a", 0, 0, 0], ["Ti", "1a", 0.0005, 0.0129, 0.4933], ["Ti", "1a", 0.9984, 0.5266, 0.995], ["Br", "1a", 0.7266, 0.183, 0.1648], ["Cl", "1a", 0.221, 0.3402, 0.8498], ["Cl", "1a", 0.2234, 0.3449, 0.3261], ["Cl", "1a", 0.2288, 0.8502, 0.3348], ["Cl", "1a", 0.2527, 0.8467, 0.8204], ["Cl", "1a", 0.7598, 0.679, 0.1563], ["Cl", "1a", 0.7716, 0.6865, 0.6674], ["Cl", "1a", 0.773, 0.1636, 0.665]], "relaxed_in": "r²SCAN+U+rVV10 (U = 1.4 eV on Ti)", "starting_structure": "a calculated one from the Alexandria database"}, "ground_state": {"method": "r²SCAN+U+rVV10", "program": "dft", "energy_above_hull_meV_per_atom": 7}, "notes_on_the_results": {"notes": ["By their coarse meshes of k-points, the list's energies can be several meV off.", "The runs in the list of orders had another structure, spin state or filling of the orbitals than the ground state, so their energies don't measure the coupling of its spins.", "The crystal's relaxation began in space group P3m1 with 11 atoms in the primitive cell, and didn't keep that symmetry.", "Spins are parallel out to 3.37 Å, and opposed in all of the Ti2–Ti3 pairs at 3.56 Å and in half of the Ti1–Ti2 pairs at 3.58 Å. The spins form (1 1 −1) layers 1.5 to 1.6 Å apart, two up and two down.", "This is the lowest state found from 23 collinear starts. The list's distances and energies, per Ti, are from rougher runs with fewer k-points, on one structure from earlier in the search, far from the final one. With the two compared states relaxed and with the full k-points, this state lies 1.7 meV per Ti below parallel spins. The list leaves out further states, from −18.6 up.", "This order ends lower than in the list, after a relaxation that strains the crystal by up to 1.1% and shifts atoms by up to 0.13 Å.", "Parallel spins gain 339 meV per Ti over the state to which they first led, and 52 over their best final run, when they are relaxed from this order's own structure. The comparison of the orders is with that state.", "The electrons with a U may settle in several states, and this is the lowest that a search found in this cell. The orbitals with a U have less symmetry than the starting structure, and the atoms were free to follow."]}}